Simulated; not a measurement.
{"formula": "Ni8IrPt2", "space_group": "P-1", "property": "plasma frequency and Fermi velocity", "method": {"name": "r²SCAN", "program": "The DFT code and BoltzTraP2 26.3.1", "known_error": "In our tests on 28 metals, its plasma frequencies missed the measured ones by 13% in the median and were mostly too high, most of all in the magnets Fe and FeSn, at 1.7 and 2.6 times the measured."}, "notes": ["The sums over the Fermi surface are at 300 K, without spin–orbit coupling. The plasma frequency is Drude's, unscreened. All electrons are taken to have one mean free path λ, which isn't calculated. Correlations that make electrons heavier are left out.", "These are the figures of the magnetic order that is given, and can change much with that order.", "The remaining notes are on the crystal's structure and ground state.", "The magnetic orders were compared without spin–orbit coupling, which is strong on Ir, and can change which is lowest.", "r²SCAN can give a metal moments that are too large, or that the real one lacks, and can choose the wrong order."], "caution": "Some of these results are doubtful; see the notes after them.", "values": {"plasma_frequency_eV": 4.65, "rms_fermi_velocity_1e5_m_per_s": 3.21, "resistivity_times_mean_free_path_1e-16_ohm_m2": 9.32, "lowest_plasma_frequency_eV": 4.47, "highest_plasma_frequency_eV": 4.82, "resistivity_times_mean_free_path_along_best_axis_1e-16_ohm_m2": 8.34, "resistivity_times_mean_free_path_along_worst_axis_1e-16_ohm_m2": 11.3, "spin_polarisation_of_current_percent": 35}, "structure": {"cell": {"a": 4.433, "b": 4.427, "c": 6.811, "alpha": 96.48, "beta": 90.81, "gamma": 99.17}, "sites": [["Ni", "2i", 0.0898, 0.5417, 0.1812], ["Ni", "2i", 0.181, 0.098, 0.3634], ["Ni", "2i", 0.2632, 0.633, 0.5442], ["Ni", "2i", 0.4557, 0.7273, 0.907], ["Ir", "1a", 0, 0, 0], ["Pt", "2i", 0.3688, 0.1861, 0.7213]], "relaxed_in": "r²SCAN", "starting_structure": "a calculated one from the Alexandria database"}, "ground_state": {"method": "r²SCAN", "program": "dft", "energy_above_hull_meV_per_atom": 22, "magnetic_order": "ferromagnetic"}, "notes_on_the_results": {"notes": ["The plasma frequency is 4.82 eV at 21° from the normal to the bc plane, 4.65 at 14° from [11−1] and 4.47 at 23° from b, with a root mean square of 4.65.", "The resistivity times λ is 8.34 × 10⁻¹⁶ Ω m² at 22° from [11−1], 8.80 at 9° from [101] and 11.3 at 19° from b, with a harmonic mean of 9.32.", "The mean plasma frequency is 3.82 eV for the majority spin and 2.64 eV for the minority spin, which add in squares. In these sums the two spins have 0.16 and 0.79 states per eV and atom, with root-mean-square velocities of 6.37 and 2.01 × 10⁵ m/s. With one relaxation time, the current's spin polarisation is 35%, in favour of the majority spin.", "A check of the slopes at some points suggests that the interpolation makes the plasma frequency about 6% too low."]}, "run_times": {"this_property": ["r²SCAN single point with band energies, 71 runs (11 atoms, 704 k-points, spin-polarised): from 58 s (bands at 357 k-points) to 1.9 min (bands at 321 k-points) on 16 vCPUs (AMD EPYC), summing to 94 min.", "BoltzTraP2, band interpolation and Boltzmann transport, 3 runs (11 atoms): from 23 s (20 bands, 282 irreducible k-points) to 48 s (21 bands, 2,244 irreducible k-points) on 4 vCPUs (AMD EPYC), summing to 94 s.", "BoltzTraP2, band interpolation and Boltzmann transport, 2 runs (11 atoms, 21 bands): 98 s (6,442 irreducible k-points) and 8.2 min (13,574 irreducible k-points) on 32 vCPUs (Intel Xeon).", "Together these used 30 vCPU-hours."]}}